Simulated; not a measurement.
{"formula": "La3Au3Bi4", "space_group": "I-43d", "property": "Bader charges", "method": {"name": "r²SCAN+rVV10, with Bader's analysis of the density", "program": "our DFT code", "known_error": "In our tests on over 100 crystals, our DFT code's and VASP's mean charges of an element differed by 0.01 e in the median, and by about 0.3 e at most, in perchlorates, where our DFT code's match a calculation with all the electrons."}, "notes": ["A Bader charge is not an oxidation state: in a salt it's usually smaller, and in an alloy it also counts how the atoms share the space.", "Our own script averages the atoms' charges, and gives any maximum of the density on a bond between two like atoms of a non-metal or metalloid to those atoms.", "The values leave out spin–orbit coupling.", "The remaining notes are on the crystal's structure and ground state.", "The ground state's band edges weren't searched for again with spin–orbit coupling, so its gap with that may be too wide. The ground state's two gaps alone don't show whether spin–orbit coupling has inverted the bands.", "Without spin–orbit coupling, the gap in r²SCAN+rVV10 of a compound of Pb, Bi or Po can be far wider than the real one, as it is in PbTe and Bi₂Te₃.", "With spin–orbit coupling a gap in r²SCAN+rVV10 is usually too narrow, unless the bands are inverted, so it needn't be nearer the real one than the gap without."], "values": {"mean_charges_e": {"La": 1.6, "Au": -1.04, "Bi": -0.41}, "mean_basin_volumes_Å3": {"La": 22.9, "Au": 26.0, "Bi": 32.3}}, "structure": {"cell": {"a": 10.334}, "sites": [["La", "12a", 0.375, 0, 0.25], ["Au", "12b", 0.875, 0, 0.25], ["Bi", "16c", 0.0874, 0.0874, 0.0874]], "relaxed_in": "r²SCAN+rVV10", "starting_structure": "a calculated one from the Materials Project"}, "ground_state": {"method": "r²SCAN+rVV10", "program": "our DFT code", "energy_above_hull_meV_per_atom": 0, "magnetic_order": "none"}, "run_times": {"this_property": ["Our DFT code, r²SCAN+rVV10 single point with Bader charges (20 atoms, 5×5×5 k-mesh): 71 s on 4 vCPUs (AMD EPYC)."]}}